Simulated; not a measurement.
{"formula": "CdGeN2", "space_group": "I-42d", "property": "point defect", "of": {"defect": "Cd vacancy"}, "method": {"name": "HSE06 supercell at one k-point, with the atoms held where r²SCAN left them after a search in PBEsol, and corrected for its size", "program": "VASP 6.6.1, with our DFT code for the band gap and the permittivities, and pydefect 0.10.1 for the correction", "known_error": "This sort of defect wasn't checked systematically, but donors' levels deeper than 0.1 eV were 0.3 eV from measured ones on average, and anion vacancies' 0.5 eV; it binds localised holes less deeply than our study in r²SCAN, by up to 2 eV in the widest gaps."}, "notes": ["Charges from +4 to −2 were calculated, in a supercell of 64 atoms whose images lie 9.8 Å apart. There, at one mean-value k-point, away from Γ, VASP relaxed 25 defect structures with PBEsol, and then, with r²SCAN, the best at each charge that the defect held. A relaxation stops, often at its first step in the second functional, once it is predicted to gain under 4 meV more in the first or 8 meV in the second, and that gain is counted. One that runs out of steps may have up to 50 meV left. The size correction (after Kumagai and Oba) uses a static permittivity of 11.3 to 12.5 by axis.", "VASP then ran HSE06 on six of the defect's structures and on the perfect cell, with the atoms held. Those are the states that were stable in r²SCAN or might become so, and the hybrid hasn't tested any other charge. The valence-band top is the perfect cell's highest level, moved by r²SCAN's step from its k-point to the true top, and the gap of 2.0 eV is HSE06's by our DFT code.", "At a charge of 0 or above, the vacancy's holes can bond the anions around it in many ways. So further starting structures brought those anions together, or moved one towards the empty site. The most promising new structures, if any, were also relaxed in r²SCAN, and count where it finds them clearly lower. A still lower one isn't ruled out.", "Only the nearest neighbours are listed, so longer bonds may be left out.", "The remaining notes are on the crystal's structure and ground state.", "The gap in r²SCAN is typically 20 to 30% too narrow, by our tests."], "caution": "Some of these results are doubtful; see the notes after them.", "values": {"host_band_gap_eV": 2.02, "stable_charges": null, "transition_levels": [{"charges": "+4/+2", "above_valence_band_eV": null, "below_conduction_band_eV": null}, {"charges": "+2/-1", "above_valence_band_eV": null, "below_conduction_band_eV": null}, {"charges": "-1/-2", "above_valence_band_eV": 1.22, "below_conduction_band_eV": 0.8}]}, "structure": {"cell": {"a": 4.92, "c": 8.624}, "sites": [["Cd", "4a", 0, 0, 0], ["Ge", "4b", 0, 0, 0.5], ["N", "8d", 0.3186, 0.25, 0.125]], "relaxed_in": "r²SCAN", "starting_structure": "a calculated one from the Materials Project"}, "ground_state": {"method": "r²SCAN", "program": "our DFT code", "energy_above_hull_meV_per_atom": 10, "magnetic_order": "none"}, "notes_on_the_results": {"notes": ["As the Fermi level rises through the gap, the defect's charge seems to go from +4 to +2, then −1, then −2. (+4/+2) isn't settled: at a charge of +3, no state was found that holds its electron, but with a calculated band mass of 0.16 free-electron masses that would be bound too tightly for a hydrogen-like model. Whatever that state's energy, the charges +4 and +2 cross 0.42 eV above the valence-band top and 1.61 eV below the conduction-band bottom. The charge of +2 may not be stable at all, since the state at a charge of +3 may lie lower. (+2/−1) isn't settled: at a charge of 0, a further hole may well be held like the one before it, but this method can't show by how much. Whatever that state's energy, the charges +1 and −1 cross 0.49 eV above the valence-band top and 1.53 eV below the conduction-band bottom, so the acceptor level is at least that deep. The charge of +2 may not be stable at all, since the state at a charge of 0 may lie lower. (−1/−2) lies 1.22 eV above the valence-band top and 0.80 eV below the conduction-band bottom.", "Counting from the valence-band top, the study from r²SCAN's energies, in the same gap, has (+4/+2) unsettled at 0.25 eV; (+2/−1) unsettled at 0.72 eV; (−1/−2) at 1.21 eV. That study's energy at a charge of −1 isn't plain r²SCAN's, whose self-interaction tends to spread a carrier. The trapped hole's energy is taken from its orbital, as calculated in the same structure without that carrier. Not all of that study's levels are settled.", "At a charge of −2, its 4 nearest N (at first 2.27 Å away) move about 0.05 Å outwards. At a charge of −1, with one unpaired electron and 75% of the atoms' spin on one N, its 4 nearest N (at first 2.27 Å away) move by up to 0.2 Å outwards. At a charge of +2, one N atom nearby moves 2.4 Å, into the empty site, and then has 1 N at 1.14 Å. At a charge of +4, one N atom nearby moves 2.9 Å, into the empty site, and then has 2 N at 1.29 to 1.37 Å, while one other N atom moves 2.4 Å, and 4 atoms have between them formed 3 N–N bonds of 1.29 to 1.45 Å.", "At a charge of +2, HSE06 leaves a force of 1.7 eV/Å, net of any in the perfect cell, on an atom, so that state might gain up to some tenths of an eV by relaxing. With self-interaction taken out, the study in r²SCAN traps a hole 1.21 eV from the valence-band top, at a charge of −1. Methods can differ by half an eV or more on such a carrier, even on one structure.", "These further numbers aren't settled. By HSE06's own states, at +4, +2, +1, 0, −1 and −2, (0/−1) lies 1.24 eV inside the valence band, and (+2/−1) lies 0.72 eV above the valence-band top.", "The study in r²SCAN has these doubts, which the hybrid hasn't tested. With the Fermi level at the valence-band top, Ge on Cd's site and a distant vacancy of Ge together cost 3.2 eV less, so there this vacancy may turn into such a pair. With the Fermi level at the valence-band top, N on Cd's site and a distant vacancy of N together cost 0.7 eV less, so there this vacancy may turn into such a pair.", "The remaining notes are on the crystal's structure and ground state.", "The crystal lies 10 meV per atom above another structure of this formula, one from the Materials Project in space group Pna2_1."]}, "run_times": {"this_property": ["Our DFT code, r²SCAN single point (8 atoms, 5×5×5 k-mesh): 8 s on 4 vCPUs (AMD EPYC).", "Our DFT code, HSE06 single point with band energies (8 atoms, 128 k-points, bands at 1 k-point): 18 s on 16 vCPUs (AMD EPYC).", "Our DFT code, r²SCAN single point with band energies (8 atoms, 6×6×6 k-mesh, bands at 4 k-points): 10 s on 4 vCPUs (AMD EPYC).", "Our DFT code, r²SCAN DFPT Γ-point phonons, permittivity and Born charges with their ground state (8 atoms, 200 k-points, 600-point k-mesh for the density and further k-points of its own for the field's response): 42 s on 16 vCPUs (AMD EPYC).", "pydefect, finite-size charge corrections, 36 runs: 2 to 3 s each on 4 vCPUs, summing to 84 s.", "Its runs, timed or not, include those on the perfect crystal, and the semilocal search for the defect's structures."]}}